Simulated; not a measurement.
{"material": "amorphous Si₅₉Sr₃₃Ca₈ oxide", "nominal_atomic_percent": {"Ca": 3.09, "O": 61.39, "Si": 22.78, "Sr": 12.74}, "how_its_cells_were_made": "The learned potential PET-MAD-S 1.6 cooled 6 melts of about 101 atoms (starting temperature 3700 to 4200 K) at 82 to 92 K/ps, with its pressure corrected to DFT's, to 45% of their starting temperature, and then to 300 K in a few ps. VASP, in r²SCAN+rVV10 without spin, then relaxed each glass's atoms and volume at 0 K. Springs kept the hot anions from pairing. So fast a quench leaves more disorder than a real glass has, and the composition may really crystallise or unmix.", "cell": "Number 6 of 6. One cell's values scatter about the glass's.", "atoms_in_the_cell": {"Ca": 3, "O": 62, "Si": 23, "Sr": 13}, "structure": {"method": "A learned potential's quench, last relaxed in r²SCAN+rVV10 by our DFT code.", "cubic_cell_side_angstrom": 11.385, "positions_angstrom": {"Ca": [[5.43, 4.24, 7.85], [7.71, 1.47, 6.99], [7.81, 10.86, 0.59]], "O": [[8.9, 9.99, 4.4], [7.06, 10.7, 9.72], [0.77, 4.96, 7.51], [9.08, 1.3, 10.78], [8.19, 7.05, 6.33], [7.92, 8.69, 1.19], [2.3, 6.35, 0.44], [7.1, 6.48, 2.11], [0.15, 10.98, 3.31], [6.38, 8.9, 6.74], [8.49, 1.34, 4.81], [1.65, 7.25, 9.27], [5.27, 5.14, 9.98], [8.89, 11.08, 7.68], [10.7, 7.56, 6.99], [4.99, 9.74, 4.68], [2.31, 4.8, 9.74], [11.06, 0.05, 0.64], [3.86, 1.79, 1.42], [4.54, 10.77, 2.3], [5.69, 0.29, 6.97], [11.37, 5.83, 10.64], [9.23, 4.28, 10.41], [9.25, 5.78, 8.32], [4.04, 7.46, 2.7], [10.57, 4.25, 1.32], [3.31, 4.66, 7.21], [1.48, 3.15, 0.42], [0.71, 9.84, 7.86], [4.91, 7.93, 10.11], [9.6, 10.23, 10.12], [10.07, 5.11, 5.95], [7.17, 6.74, 10.8], [5.21, 5.2, 3.51], [0.87, 8.71, 4.58], [2.57, 10.68, 4.06], [2.91, 6.03, 4.64], [4.36, 2.34, 9.06], [5.77, 2.71, 5.95], [7.61, 3.51, 8.47], [6.42, 6.69, 8.28], [3.77, 8.84, 6.94], [3.4, 1.67, 6.63], [2.61, 0.28, 8.73], [6.97, 11.17, 3.19], [8.3, 8.63, 8.51], [10.11, 3.34, 7.92], [0.24, 3.06, 5.64], [6.11, 4.05, 1.34], [0.01, 2.03, 2.37], [9.35, 6.45, 0.68], [7.68, 4.2, 3.41], [4.54, 0.93, 4.51], [1.58, 9.92, 10.37], [4.2, 11.03, 11.18], [5.22, 7.28, 5.13], [6.27, 1.02, 0.88], [1.57, 9.14, 2.04], [1.8, 2.72, 8.34], [1.25, 4.26, 2.92], [0.15, 0.55, 9.53], [9.25, 0.52, 2.46]], "Si": [[8.36, 10.26, 8.94], [0.62, 3.45, 1.7], [4.3, 6.52, 3.96], [1.31, 9.79, 3.47], [4.92, 1.36, 6.09], [3.12, 1.77, 8.24], [10.84, 0.51, 2.19], [1.63, 6.13, 10.39], [6.57, 4.99, 2.57], [4.15, 10.86, 3.86], [2.13, 4.32, 8.21], [11.06, 4.01, 6.77], [4.96, 8.69, 5.94], [1.25, 10.73, 9.04], [5.82, 6.65, 9.87], [7.31, 7.8, 7.5], [7.86, 7.15, 0.8], [10.14, 5.18, 0.06], [8.4, 0.02, 3.85], [4.75, 0.5, 1.04], [9.01, 4.22, 8.78], [10.29, 0.31, 10.55], [9.61, 6.42, 6.85]], "Sr": [[10.56, 9.93, 6.04], [3.37, 8.7, 0.49], [6.99, 2.78, 10.8], [3.77, 4.18, 0.37], [1.83, 7.48, 6.76], [4.82, 10.19, 8.91], [7.0, 8.7, 3.51], [2.04, 0.86, 0.02], [2.57, 3.61, 4.94], [10.87, 8.16, 9.46], [9.79, 3.35, 3.95], [1.49, 6.79, 2.77], [6.26, 2.15, 3.22]]}}, "density": {"method": "The volume that VASP's r²SCAN+rVV10 gave after the learned potential's quench.", "known_error": "It was 4% from the measured density (root mean square) in 45 oxide glasses and dense films.", "g_per_cm3": 3.26}, "thermal_conductivity": {"method": "Calculated by the harmonic theory of Allen and Feldman, in r²SCAN+rVV10 without spin, by our plane-wave PAW DFT code. That relaxed the cell's atoms again at its volume, to 0.003 eV/Å, and found its force constants by perturbation theory, at 500 eV and Γ. They were interpolated to 4×4×4 wavevectors, with the long-ranged forces of the Born charges. A mode's diffusivity sums its couplings to the others by the heat flux, and we gave that sum's delta function a Gaussian's standard deviation of 1.2 meV, which is four spacings of the lower half of the modes. The modes have Bose–Einstein statistics, and the structure is frozen at every temperature. Anharmonicity, the long free paths of sound waves, any electrons' heat and a film's interfaces are left out.", "known_error": "It usually reads low, and it failed its check on films. For about 55 bulk oxide glasses at room temperature, it gave a median 0.8 of the measured value, and 0.65 to 1.1 for eight in ten. About a quarter of those were measured as diffusivities, which we multiplied by our own heat capacities. For 19 oxide and nitride films the median was 0.8 too, but that range was 0.5 to 1.6, and it predicted the changes between one laboratory's films no better than assuming none. In–Zn and In–Ga–Zn oxides read 0.45 to 0.75, and no oxide of Hf or Zr could be checked. Other temperatures are nearly unchecked, and the cold values can be much lower still, as Si₃N₄'s was at 100 K.", "at_300_k_w_per_m_k": 0.637, "along_x_y_and_z_at_300_k_w_per_m_k": [0.704, 0.596, 0.612], "by_temperature_w_per_m_k": {"100 K": 0.377, "150 K": 0.484, "200 K": 0.553, "250 K": 0.601, "300 K": 0.637, "400 K": 0.687, "500 K": 0.718, "600 K": 0.739}}, "dielectric_response": {"method": "Perturbation theory in r²SCAN+rVV10 by our DFT code, on a shifted 2×2×2 mesh, with the ions' part from the harmonic modes at Γ. One soft mode can dominate that part in a cell.", "known_error": "These weren't themselves checked against measurements. In 356 oxide cells both constants were a median 2% above those of a method in VASP, whose static constant erred by about 25% against measured oxides. That one was 1.6 to 1.8 times too high for five of nine films with much La or Zr, and only 0.4 to 0.6 of the four highest measured constants, those of Nb₂O₅, SrTa₂O₆, LaLuO₃ and a bismuth borate.", "electronic_dielectric_constant": 2.59, "static_dielectric_constant": 8.97, "mean_born_charges_e": {"Ca": 2.32, "O": -1.75, "Si": 3.04, "Sr": 2.43}}, "run_times": ["r²SCAN+rVV10 relaxation, perturbation theory with a field and Allen–Feldman sums in our DFT code (101 atoms): 463 s on 16 vCPUs (AMD EPYC)."]}